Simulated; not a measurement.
{"material": "amorphous Hf₀.₉La₀.₁O₁.₉₅ on GaN", "family": "amorphous insulators on GaN and silicon carbide", "design": {"channel": "GaN", "host": "Hf", "guest": "La", "share": 0.1, "nitrogen": 0}, "what": "one periodic stack of amorphous Hf₀.₉La₀.₁O₁.₉₅ and GaN(0001), with two interfaces", "formula": "Ga120Hf32La4H18N120O79", "method": "Quenched from the melt with the learned potential PET-MAD, and partly relaxed in r²SCAN with the channel's inner planes held. The barriers use this stack's line-up, HSE06 edges for the channel, and dielectric-dependent PBE0 edges for the vibrating glass. The channel is two mirrored halves, whose backs are capped with hydrogen and face each other across a gap.", "check_against_measurements": {"summary": "Barriers for holes were compared with 18 photoemission values from three groups, mostly of simple oxides on GaN. A change of insulator within one group's values was 0.63 eV off, against 1.03 eV for predicting no change, but among the metal oxides alone it was hardly better than predicting no change. Barriers for electrons failed the same check (1.6 eV off, no better than no change), and oxynitrides, the interface's own dipole and the other properties are unchecked.", "properties": {"barrier for holes": {"bar": "missed, with an error in a change of 0.63 eV, where 0.5 was allowed and predicting no change gives 1.03", "least_change_taken_as_resolved": "0.65 eV"}}, "failed": {"barrier for electrons": "an error in a change of 1.63 eV, against a bar of 0.50 and 1.60 for predicting no change"}}, "known_limit": "Against 12 measured cases on GaN and SiC, ten of this method's conduction edges were within about 0.8 eV, as often high as low. MgO's was about 3 eV too low, and that of an oxide of Al and Ti 1.5 eV too high. So a change in the barrier for electrons between insulators was no better than predicting none.", "caveats": ["By our own rule, a cell is partly crystallised if its cations' strongest Bragg peak is over half a perfect crystal's. Glassy ones have 0.15 to 0.4 of it, and some lie between.", "The hybrid's gaps of these glasses can miss those of real films by about 2 eV either way. Silica's is 9.9 eV against a measured 8.9 (Afanas'ev and Stesmans, 2000), and MgO's barriers on GaN are 2.3 eV for holes and 0.1 for electrons, against a measured 1.2 and 2.8 (Supardan and colleagues, 2019)."], "against_photoemission": "This very pair wasn't compared. In the check's HfO₂ on GaN, the barrier for holes is 0.31 eV above the median of 2 series of measurements (whose values span 1.3 eV). This design may miss by another amount.", "quench_ps": 13.8, "partly_crystallised": false, "strongest_bragg_peak_of_the_cations": 0.257, "barriers_ev": {"electrons": 1.809, "holes": 1.115}, "r2scan_gap_at_one_k_point_ev": 2.426, "largest_force_left_ev_angstrom": 0.029, "structure_from_learned_potential": {"lattice_angstrom": [[9.567, 5.524, 0.0], [-9.567, 5.524, 0.0], [0.0, 0.0, 44.511]], "sites_fractional": [["Ga", 0.0065, 0.4998, 0.628], ["Ga", 0.1737, 0.8355, 0.6289], ["Ga", 0.0037, 0.0003, 0.6307], ["Ga", 0.1708, 0.3345, 0.6297], ["Ga", 0.3363, 0.666, 0.6292], ["Ga", 0.3342, 0.1678, 0.6292], ["Ga", 0.5019, 0.4986, 0.6302], ["Ga", 0.6731, 0.8365, 0.6305], ["Ga", 0.5058, 0.0038, 0.6308], ["Ga", 0.6708, 0.3349, 0.6306], ["Ga", 0.8354, 0.6692, 0.6289], ["Ga", 0.8384, 0.1686, 0.6319], ["N", 0.1723, 0.6677, 0.6146], ["N", 0.3394, 0.0015, 0.6155], ["N", 0.1653, 0.1666, 0.6153], ["N", 0.3367, 0.4991, 0.6154], ["N", 0.5048, 0.8347, 0.6168], ["N", 0.5038, 0.3348, 0.6156], ["N", 0.6687, 0.6683, 0.616], ["N", 0.837, 0.0012, 0.6163], ["N", 0.673, 0.1696, 0.6163], ["N", 0.839, 0.5035, 0.6161], ["N", 0.0039, 0.8352, 0.6159], ["N", 0.0024, 0.332, 0.6156], ["Ga", 0.1677, 0.667, 0.5713], ["Ga", 0.3345, 0.0003, 0.5719], ["Ga", 0.1661, 0.1665, 0.5718], ["Ga", 0.3336, 0.4994, 0.5718], ["Ga", 0.5009, 0.8339, 0.5723], ["Ga", 0.5006, 0.3336, 0.572], ["Ga", 0.6665, 0.6669, 0.5719], ["Ga", 0.8341, 0.0007, 0.5723], ["Ga", 0.6677, 0.1671, 0.5724], ["Ga", 0.8336, 0.5002, 0.572], ["Ga", 0.0005, 0.8341, 0.5719], ["Ga", 0.9998, 0.3324, 0.5718], ["N", 0.0, 0.5, 0.5576], ["N", 0.1667, 0.8333, 0.5576], ["N", 0.0, 0.0, 0.5576], ["N", 0.1667, 0.3333, 0.5576], ["N", 0.3333, 0.6667, 0.5576], ["N", 0.3333, 0.1667, 0.5576], ["N", 0.5, 0.5, 0.5576], ["N", 0.6667, 0.8333, 0.5576], ["N", 0.5, 0.0, 0.5576], ["N", 0.6667, 0.3333, 0.5576], ["N", 0.8333, 0.6667, 0.5576], ["N", 0.8333, 0.1667, 0.5576], ["Ga", 0.0, 0.5, 0.5136], ["Ga", 0.1667, 0.8333, 0.5136], ["Ga", 0.0, 0.0, 0.5136], ["Ga", 0.1667, 0.3333, 0.5136], ["Ga", 0.3333, 0.6667, 0.5136], ["Ga", 0.3333, 0.1667, 0.5136], ["Ga", 0.5, 0.5, 0.5136], ["Ga", 0.6667, 0.8333, 0.5136], ["Ga", 0.5, 0.0, 0.5136], ["Ga", 0.6667, 0.3333, 0.5136], ["Ga", 0.8333, 0.6667, 0.5136], ["Ga", 0.8333, 0.1667, 0.5136], ["N", 0.1667, 0.6667, 0.4993], ["N", 0.3333, 1.0, 0.4993], ["N", 0.1667, 0.1667, 0.4993], ["N", 0.3333, 0.5, 0.4993], ["N", 0.5, 0.8333, 0.4993], ["N", 0.5, 0.3333, 0.4993], ["N", 0.6667, 0.6667, 0.4993], ["N", 0.8333, 1.0, 0.4993], ["N", 0.6667, 0.1667, 0.4993], ["N", 0.8333, 0.5, 0.4993], ["N", 0.0, 0.8333, 0.4993], ["N", 1.0, 0.3333, 0.4993], ["Ga", 0.1667, 0.6667, 0.4553], ["Ga", 0.3333, 1.0, 0.4553], ["Ga", 0.1667, 0.1667, 0.4553], ["Ga", 0.3333, 0.5, 0.4553], ["Ga", 0.5, 0.8333, 0.4553], ["Ga", 0.5, 0.3333, 0.4553], ["Ga", 0.6667, 0.6667, 0.4553], ["Ga", 0.8333, 1.0, 0.4553], ["Ga", 0.6667, 0.1667, 0.4553], ["Ga", 0.8333, 0.5, 0.4553], ["Ga", 0.0, 0.8333, 0.4553], ["Ga", 1.0, 0.3333, 0.4553], ["N", 0.0, 0.5, 0.4409], ["N", 0.1667, 0.8333, 0.4409], ["N", 0.0, 0.0, 0.4409], ["N", 0.1667, 0.3333, 0.4409], ["N", 0.3333, 0.6667, 0.4409], ["N", 0.3333, 0.1667, 0.4409], ["N", 0.5, 0.5, 0.4409], ["N", 0.6667, 0.8333, 0.4409], ["N", 0.5, 0.0, 0.4409], ["N", 0.6667, 0.3333, 0.4409], ["N", 0.8333, 0.6667, 0.4409], ["N", 0.8333, 0.1667, 0.4409], ["Ga", 0.0, 0.5, 0.397], ["Ga", 0.1667, 0.8333, 0.397], ["Ga", 0.0, 0.0, 0.397], ["Ga", 0.1667, 0.3333, 0.397], ["Ga", 0.3333, 0.6667, 0.397], ["Ga", 0.3333, 0.1667, 0.397], ["Ga", 0.5, 0.5, 0.397], ["Ga", 0.6667, 0.8333, 0.397], ["Ga", 0.5, 0.0, 0.397], ["Ga", 0.6667, 0.3333, 0.397], ["Ga", 0.8333, 0.6667, 0.397], ["Ga", 0.8333, 0.1667, 0.397], ["N", 0.1667, 0.6667, 0.3826], ["N", 0.3333, 1.0, 0.3826], ["N", 0.1667, 0.1667, 0.3826], ["N", 0.3333, 0.5, 0.3826], ["N", 0.5, 0.8333, 0.3826], ["N", 0.5, 0.3333, 0.3826], ["N", 0.6667, 0.6667, 0.3826], ["N", 0.8333, 1.0, 0.3826], ["N", 0.6667, 0.1667, 0.3826], ["N", 0.8333, 0.5, 0.3826], ["N", 0.0, 0.8333, 0.3826], ["N", 1.0, 0.3333, 0.3826], ["H", 0.3333, 1.0, 0.3597], ["H", 0.1667, 0.1667, 0.3597], ["H", 0.3333, 0.5, 0.3597], ["H", 0.5, 0.8333, 0.3597], ["H", 0.6667, 0.6667, 0.3597], ["H", 0.6667, 0.1667, 0.3597], ["H", 0.8333, 0.5, 0.3597], ["H", 0.0, 0.8333, 0.3597], ["H", 1.0, 0.3333, 0.3597], ["Ga", 0.9944, 0.4985, 0.0024], ["Ga", 0.1611, 0.8282, 0.0011], ["Ga", 0.9974, 0.9929, 0.0015], ["Ga", 0.161, 0.3267, 0.999], ["Ga", 0.325, 0.6573, 0.9992], ["Ga", 0.3294, 0.1663, 0.9995], ["Ga", 0.4981, 0.4959, 0.0012], ["Ga", 0.6598, 0.8286, 0.0008], ["Ga", 0.4921, 0.9927, 0.9998], ["Ga", 0.6659, 0.3243, 0.9971], ["Ga", 0.8264, 0.6611, 0.0037], ["Ga", 0.8275, 0.1557, 0.0], ["N", 0.1643, 0.6634, 0.0152], ["N", 0.3279, 0.9983, 0.0138], ["N", 0.1634, 0.1644, 0.0147], ["N", 0.3284, 0.4925, 0.0136], ["N", 0.4914, 0.8257, 0.0143], ["N", 0.5013, 0.3294, 0.0134], ["N", 0.6605, 0.6633, 0.0156], ["N", 0.8287, 0.9916, 0.0149], ["N", 0.6615, 0.1579, 0.0138], ["N", 0.8251, 0.492, 0.015], ["N", 0.9953, 0.8271, 0.0158], ["N", 0.9944, 0.3282, 0.0136], ["Ga", 0.1672, 0.6668, 0.0587], ["Ga", 0.3329, 0.0001, 0.058], ["Ga", 0.1668, 0.167, 0.0583], ["Ga", 0.3325, 0.4991, 0.058], ["Ga", 0.4987, 0.8324, 0.0581], ["Ga", 0.5008, 0.3323, 0.0577], ["Ga", 0.6655, 0.6665, 0.0591], ["Ga", 0.8327, 0.9989, 0.0585], ["Ga", 0.6661, 0.1657, 0.0578], ["Ga", 0.8315, 0.498, 0.0587], ["Ga", 1.0, 0.8331, 0.0591], ["Ga", 0.9995, 0.3322, 0.058], ["N", 0.0, 0.5, 0.0727], ["N", 0.1667, 0.8333, 0.0727], ["N", 0.0, 0.0, 0.0727], ["N", 0.1667, 0.3333, 0.0727], ["N", 0.3333, 0.6667, 0.0727], ["N", 0.3333, 0.1667, 0.0727], ["N", 0.5, 0.5, 0.0727], ["N", 0.6667, 0.8333, 0.0727], ["N", 0.5, 0.0, 0.0727], ["N", 0.6667, 0.3333, 0.0727], ["N", 0.8333, 0.6667, 0.0727], ["N", 0.8333, 0.1667, 0.0727], ["Ga", 0.0, 0.5, 0.1167], ["Ga", 0.1667, 0.8333, 0.1167], ["Ga", 0.0, 0.0, 0.1167], ["Ga", 0.1667, 0.3333, 0.1167], ["Ga", 0.3333, 0.6667, 0.1167], ["Ga", 0.3333, 0.1667, 0.1167], ["Ga", 0.5, 0.5, 0.1167], ["Ga", 0.6667, 0.8333, 0.1167], ["Ga", 0.5, 0.0, 0.1167], ["Ga", 0.6667, 0.3333, 0.1167], ["Ga", 0.8333, 0.6667, 0.1167], ["Ga", 0.8333, 0.1667, 0.1167], ["N", 0.1667, 0.6667, 0.1311], ["N", 0.3333, 1.0, 0.1311], ["N", 0.1667, 0.1667, 0.1311], ["N", 0.3333, 0.5, 0.1311], ["N", 0.5, 0.8333, 0.1311], ["N", 0.5, 0.3333, 0.1311], ["N", 0.6667, 0.6667, 0.1311], ["N", 0.8333, 1.0, 0.1311], ["N", 0.6667, 0.1667, 0.1311], ["N", 0.8333, 0.5, 0.1311], ["N", 0.0, 0.8333, 0.1311], ["N", 1.0, 0.3333, 0.1311], ["Ga", 0.1667, 0.6667, 0.175], ["Ga", 0.3333, 1.0, 0.175], ["Ga", 0.1667, 0.1667, 0.175], ["Ga", 0.3333, 0.5, 0.175], ["Ga", 0.5, 0.8333, 0.175], ["Ga", 0.5, 0.3333, 0.175], ["Ga", 0.6667, 0.6667, 0.175], ["Ga", 0.8333, 1.0, 0.175], ["Ga", 0.6667, 0.1667, 0.175], ["Ga", 0.8333, 0.5, 0.175], ["Ga", 0.0, 0.8333, 0.175], ["Ga", 1.0, 0.3333, 0.175], ["N", 0.0, 0.5, 0.1894], ["N", 0.1667, 0.8333, 0.1894], ["N", 0.0, 0.0, 0.1894], ["N", 0.1667, 0.3333, 0.1894], ["N", 0.3333, 0.6667, 0.1894], ["N", 0.3333, 0.1667, 0.1894], ["N", 0.5, 0.5, 0.1894], ["N", 0.6667, 0.8333, 0.1894], ["N", 0.5, 0.0, 0.1894], ["N", 0.6667, 0.3333, 0.1894], ["N", 0.8333, 0.6667, 0.1894], ["N", 0.8333, 0.1667, 0.1894], ["Ga", 0.0, 0.5, 0.2334], ["Ga", 0.1667, 0.8333, 0.2334], ["Ga", 0.0, 0.0, 0.2334], ["Ga", 0.1667, 0.3333, 0.2334], ["Ga", 0.3333, 0.6667, 0.2334], ["Ga", 0.3333, 0.1667, 0.2334], ["Ga", 0.5, 0.5, 0.2334], ["Ga", 0.6667, 0.8333, 0.2334], ["Ga", 0.5, 0.0, 0.2334], ["Ga", 0.6667, 0.3333, 0.2334], ["Ga", 0.8333, 0.6667, 0.2334], ["Ga", 0.8333, 0.1667, 0.2334], ["N", 0.1667, 0.6667, 0.2478], ["N", 0.3333, 1.0, 0.2478], ["N", 0.1667, 0.1667, 0.2478], ["N", 0.3333, 0.5, 0.2478], ["N", 0.5, 0.8333, 0.2478], ["N", 0.5, 0.3333, 0.2478], ["N", 0.6667, 0.6667, 0.2478], ["N", 0.8333, 1.0, 0.2478], ["N", 0.6667, 0.1667, 0.2478], ["N", 0.8333, 0.5, 0.2478], ["N", 0.0, 0.8333, 0.2478], ["N", 1.0, 0.3333, 0.2478], ["H", 0.3333, 1.0, 0.2707], ["H", 0.1667, 0.1667, 0.2707], ["H", 0.3333, 0.5, 0.2707], ["H", 0.5, 0.8333, 0.2707], ["H", 0.6667, 0.6667, 0.2707], ["H", 0.6667, 0.1667, 0.2707], ["H", 0.8333, 0.5, 0.2707], ["H", 0.0, 0.8333, 0.2707], ["H", 1.0, 0.3333, 0.2707], ["O", 0.4038, 0.0066, 0.8698], ["Hf", 0.2103, 0.2172, 0.8585], ["Hf", 0.0467, 0.1742, 0.6993], ["O", 0.3334, 0.1905, 0.9582], ["Hf", 0.5859, 0.1249, 0.7778], ["O", 0.1404, 0.3213, 0.9563], ["O", 0.5156, 0.504, 0.9588], ["O", 0.209, 0.5338, 0.8957], ["O", 0.0244, 0.3856, 0.7926], ["O", 0.387, 0.2402, 0.8427], ["O", 0.3117, 0.7923, 0.9067], ["O", 0.6427, 0.1419, 0.732], ["O", 0.4121, 0.636, 0.7971], ["O", 0.6811, 0.2972, 0.9563], ["O", 0.1651, 0.8148, 0.6696], ["Hf", 0.5418, 0.2105, 0.8652], ["O", 0.6783, 0.3518, 0.6712], ["O", 0.8325, 0.8226, 0.8022], ["Hf", 0.7378, 0.2006, 0.927], ["O", 0.9558, 0.67, 0.7823], ["O", 0.214, 0.6695, 0.7788], ["O", 0.6038, 0.4981, 0.9048], ["O", 0.0941, 0.8289, 0.8997], ["Hf", 0.1059, 0.47, 0.9335], ["Hf", 0.0049, 0.6648, 0.6897], ["O", 0.5273, 0.0167, 0.6722], ["O", 0.0487, 0.3316, 0.7232], ["La", 0.8531, 0.2954, 0.8329], ["Hf", 0.375, 0.5545, 0.8735], ["Hf", 0.9921, 0.1272, 0.9338], ["O", 0.6618, 0.6505, 0.7194], ["O", 0.3196, 0.6843, 0.8494], ["Hf", 0.5139, 0.3521, 0.8031], ["O", 0.7626, 0.8023, 0.86], ["O", 0.1588, 0.9387, 0.7799], ["La", 0.3012, 0.9924, 0.9243], ["O", 0.0117, 0.0022, 0.9608], ["Hf", 0.8431, 0.993, 0.7718], ["O", 0.851, 0.9572, 0.9079], ["Hf", 0.1749, 0.5046, 0.6992], ["O", 0.3041, 0.6359, 0.9572], ["Hf", 0.4092, 0.9005, 0.8343], ["O", 0.8249, 0.1238, 0.9589], ["O", 0.7244, 0.2577, 0.8841], ["O", 0.8494, 0.1565, 0.6734], ["Hf", 0.9681, 0.896, 0.8819], ["O", 0.9959, 0.5263, 0.9612], ["Hf", 0.6773, 0.0352, 0.7001], ["O", 0.5561, 0.8483, 0.7217], ["Hf", 0.1427, 0.7763, 0.754], ["O", 0.8134, 0.6598, 0.9619], ["O", 0.8009, 0.5216, 0.729], ["Hf", 0.6156, 0.7301, 0.8139], ["O", 0.0004, 0.5599, 0.9063], ["O", 0.0242, 0.8057, 0.7203], ["O", 0.1388, 0.8205, 0.9598], ["O", 0.1166, 0.1042, 0.8982], ["Hf", 0.4605, 0.808, 0.9336], ["O", 0.3332, 0.3341, 0.7894], ["O", 0.9485, 0.2857, 0.9165], ["O", 0.0528, 0.5213, 0.8428], ["Hf", 0.8496, 0.8398, 0.7021], ["Hf", 0.9776, 0.6828, 0.9357], ["O", 0.3198, 0.363, 0.8942], ["Hf", 0.5072, 0.674, 0.6971], ["O", 0.0367, 0.1056, 0.7858], ["O", 0.226, 0.3947, 0.8429], ["O", 0.5179, 0.5194, 0.6718], ["O", 0.3111, 0.1614, 0.6686], ["Hf", 0.6284, 0.4527, 0.6999], ["O", 0.6849, 0.8397, 0.674], ["La", 0.3768, 0.0829, 0.7047], ["O", 0.4884, 0.3092, 0.7229], ["Hf", 0.4297, 0.3448, 0.9281], ["O", 0.5245, 0.6965, 0.9046], ["O", 0.3293, 0.8696, 0.7364], ["O", 0.9874, 0.9931, 0.6735], ["O", 0.5816, 0.1258, 0.8269], ["La", 0.893, 0.3754, 0.7522], ["Hf", 0.7161, 0.9539, 0.8746], ["O", 0.0828, 0.5976, 0.7243], ["O", 0.7802, 0.1354, 0.782], ["O", 0.4453, 0.9222, 0.7896], ["Hf", 0.667, 0.6698, 0.9345], ["O", 0.631, 0.8414, 0.7765], ["Hf", 0.718, 0.5897, 0.8666], ["O", 0.4641, 0.9632, 0.9587], ["O", 0.6608, 0.4116, 0.8432], ["O", 0.6264, 0.7992, 0.9594], ["O", 0.5385, 0.5715, 0.8472], ["O", 0.5764, 0.8652, 0.8403], ["Hf", 0.0273, 0.8335, 0.8159], ["O", 0.4701, 0.2145, 0.9069], ["O", 0.1636, 0.3413, 0.6718], ["O", 0.4233, 0.1669, 0.7785], ["Hf", 0.4232, 0.7636, 0.7606], ["O", 0.1735, 0.1444, 0.7268], ["O", 0.8417, 0.6813, 0.6721], ["Hf", 0.1963, 0.5299, 0.8119], ["O", 0.8613, 0.1131, 0.8546], ["O", 0.8567, 0.035, 0.7228], ["Hf", 0.7849, 0.6483, 0.7613], ["O", 0.1919, 0.8173, 0.8351], ["O", 0.8585, 0.8432, 0.7471], ["Hf", 0.2212, 0.1506, 0.77], ["O", 0.341, 0.644, 0.6707], ["O", 0.0789, 0.0057, 0.8438], ["O", 0.6224, 0.9963, 0.91], ["O", 0.6935, 0.3372, 0.7852], ["O", 0.3479, 0.5908, 0.7279], ["O", 0.6244, 0.5596, 0.7896], ["Hf", 0.1435, 0.6769, 0.8737], ["O", 0.0306, 0.5109, 0.6697], ["O", 0.835, 0.7087, 0.9068], ["O", 0.9265, 0.7055, 0.8523]]}, "structure_after_r2scan": {"lattice_angstrom": [[9.567, 5.524, 0.0], [-9.567, 5.524, 0.0], [0.0, 0.0, 44.511]], "sites_fractional": [["Ga", 0.0061, 0.5007, 0.6285], ["Ga", 0.1727, 0.8356, 0.6293], ["Ga", 0.0037, 0.0016, 0.6309], ["Ga", 0.1711, 0.3359, 0.6297], ["Ga", 0.3366, 0.6673, 0.6293], ["Ga", 0.3338, 0.1685, 0.6295], ["Ga", 0.5017, 0.4999, 0.6302], ["Ga", 0.6734, 0.8376, 0.6307], ["Ga", 0.5061, 0.0044, 0.6311], ["Ga", 0.6691, 0.3345, 0.6304], ["Ga", 0.8354, 0.6706, 0.6291], ["Ga", 0.8387, 0.1697, 0.6318], ["N", 0.1721, 0.6681, 0.6148], ["N", 0.3392, 0.0019, 0.6159], ["N", 0.1653, 0.1677, 0.6155], ["N", 0.3368, 0.5006, 0.6154], ["N", 0.5052, 0.8359, 0.6169], ["N", 0.5029, 0.3356, 0.6155], ["N", 0.6689, 0.6695, 0.616], ["N", 0.8372, 0.0022, 0.6163], ["N", 0.6729, 0.1699, 0.6162], ["N", 0.8382, 0.5038, 0.6163], ["N", 0.0038, 0.8365, 0.6159], ["N", 0.003, 0.3335, 0.6157], ["Ga", 0.1676, 0.667, 0.5715], ["Ga", 0.3346, 0.0004, 0.5722], ["Ga", 0.1661, 0.1666, 0.572], ["Ga", 0.3337, 0.4997, 0.5718], ["Ga", 0.5009, 0.8341, 0.5725], ["Ga", 0.5004, 0.3337, 0.5721], ["Ga", 0.6667, 0.6672, 0.5721], ["Ga", 0.834, 0.0006, 0.5725], ["Ga", 0.6677, 0.1671, 0.5725], ["Ga", 0.8337, 0.5003, 0.5722], ["Ga", 0.0006, 0.8343, 0.572], ["Ga", 1.0, 0.3326, 0.572], ["N", 0.0, 0.5, 0.5576], ["N", 0.1667, 0.8333, 0.5576], ["N", 0.0, 0.0, 0.5576], ["N", 0.1667, 0.3333, 0.5576], ["N", 0.3333, 0.6667, 0.5576], ["N", 0.3333, 0.1667, 0.5576], ["N", 0.5, 0.5, 0.5576], ["N", 0.6667, 0.8333, 0.5576], ["N", 0.5, 0.0, 0.5576], ["N", 0.6667, 0.3333, 0.5576], ["N", 0.8333, 0.6667, 0.5576], ["N", 0.8333, 0.1667, 0.5576], ["Ga", 0.0, 0.5, 0.5136], ["Ga", 0.1667, 0.8333, 0.5136], ["Ga", 0.0, 0.0, 0.5136], ["Ga", 0.1667, 0.3333, 0.5136], ["Ga", 0.3333, 0.6667, 0.5136], ["Ga", 0.3333, 0.1667, 0.5136], ["Ga", 0.5, 0.5, 0.5136], ["Ga", 0.6667, 0.8333, 0.5136], ["Ga", 0.5, 0.0, 0.5136], ["Ga", 0.6667, 0.3333, 0.5136], ["Ga", 0.8333, 0.6667, 0.5136], ["Ga", 0.8333, 0.1667, 0.5136], ["N", 0.1667, 0.6667, 0.4993], ["N", 0.3333, 1.0, 0.4993], ["N", 0.1667, 0.1667, 0.4993], ["N", 0.3333, 0.5, 0.4993], ["N", 0.5, 0.8333, 0.4993], ["N", 0.5, 0.3333, 0.4993], ["N", 0.6667, 0.6667, 0.4993], ["N", 0.8333, 1.0, 0.4993], ["N", 0.6667, 0.1667, 0.4993], ["N", 0.8333, 0.5, 0.4993], ["N", 0.0, 0.8333, 0.4993], ["N", 1.0, 0.3333, 0.4993], ["Ga", 0.1667, 0.6667, 0.4553], ["Ga", 0.3333, 1.0, 0.4553], ["Ga", 0.1667, 0.1667, 0.4553], ["Ga", 0.3333, 0.5, 0.4553], ["Ga", 0.5, 0.8333, 0.4553], ["Ga", 0.5, 0.3333, 0.4553], ["Ga", 0.6667, 0.6667, 0.4553], ["Ga", 0.8333, 1.0, 0.4553], ["Ga", 0.6667, 0.1667, 0.4553], ["Ga", 0.8333, 0.5, 0.4553], ["Ga", 0.0, 0.8333, 0.4553], ["Ga", 1.0, 0.3333, 0.4553], ["N", 0.0, 0.5, 0.4409], ["N", 0.1667, 0.8333, 0.4409], ["N", 0.0, 0.0, 0.4409], ["N", 0.1667, 0.3333, 0.4409], ["N", 0.3333, 0.6667, 0.4409], ["N", 0.3333, 0.1667, 0.4409], ["N", 0.5, 0.5, 0.4409], ["N", 0.6667, 0.8333, 0.4409], ["N", 0.5, 0.0, 0.4409], ["N", 0.6667, 0.3333, 0.4409], ["N", 0.8333, 0.6667, 0.4409], ["N", 0.8333, 0.1667, 0.4409], ["Ga", 0.0, 0.5, 0.397], ["Ga", 0.1667, 0.8333, 0.397], ["Ga", 0.0, 0.0, 0.397], ["Ga", 0.1667, 0.3333, 0.397], ["Ga", 0.3333, 0.6667, 0.397], ["Ga", 0.3333, 0.1667, 0.397], ["Ga", 0.5, 0.5, 0.397], ["Ga", 0.6667, 0.8333, 0.397], ["Ga", 0.5, 0.0, 0.397], ["Ga", 0.6667, 0.3333, 0.397], ["Ga", 0.8333, 0.6667, 0.397], ["Ga", 0.8333, 0.1667, 0.397], ["N", 0.1667, 0.6667, 0.3826], ["N", 0.3333, 1.0, 0.3826], ["N", 0.1667, 0.1667, 0.3826], ["N", 0.3333, 0.5, 0.3826], ["N", 0.5, 0.8333, 0.3826], ["N", 0.5, 0.3333, 0.3826], ["N", 0.6667, 0.6667, 0.3826], ["N", 0.8333, 1.0, 0.3826], ["N", 0.6667, 0.1667, 0.3826], ["N", 0.8333, 0.5, 0.3826], ["N", 0.0, 0.8333, 0.3826], ["N", 1.0, 0.3333, 0.3826], ["H", 0.3333, 1.0, 0.3597], ["H", 0.1667, 0.1667, 0.3597], ["H", 0.3333, 0.5, 0.3597], ["H", 0.5, 0.8333, 0.3597], ["H", 0.6667, 0.6667, 0.3597], ["H", 0.6667, 0.1667, 0.3597], ["H", 0.8333, 0.5, 0.3597], ["H", 0.0, 0.8333, 0.3597], ["H", 1.0, 0.3333, 0.3597], ["Ga", 0.9956, 0.5021, 0.002], ["Ga", 0.1626, 0.8321, 0.0009], ["Ga", 0.9984, 0.9969, 0.0016], ["Ga", 0.1624, 0.3301, 0.9986], ["Ga", 0.3265, 0.661, 0.9992], ["Ga", 0.3306, 0.1703, 0.9993], ["Ga", 0.4998, 0.4997, 0.0008], ["Ga", 0.6609, 0.8319, 0.0009], ["Ga", 0.4928, 0.9962, 0.9999], ["Ga", 0.6667, 0.3277, 0.9973], ["Ga", 0.8279, 0.6647, 0.0034], ["Ga", 0.8284, 0.1594, 0.9998], ["N", 0.1655, 0.6669, 0.0152], ["N", 0.3289, 0.0021, 0.0139], ["N", 0.1649, 0.1681, 0.0147], ["N", 0.3298, 0.4958, 0.0135], ["N", 0.4926, 0.8291, 0.0144], ["N", 0.5026, 0.3331, 0.0134], ["N", 0.6619, 0.6664, 0.0156], ["N", 0.8295, 0.9952, 0.015], ["N", 0.6625, 0.1611, 0.0139], ["N", 0.8264, 0.4956, 0.0149], ["N", 0.9966, 0.8305, 0.0158], ["N", 0.9959, 0.3318, 0.0134], ["Ga", 0.1673, 0.6672, 0.0586], ["Ga", 0.333, 0.0008, 0.0579], ["Ga", 0.1671, 0.1676, 0.0583], ["Ga", 0.3326, 0.4993, 0.0578], ["Ga", 0.4987, 0.8328, 0.0581], ["Ga", 0.501, 0.3331, 0.0576], ["Ga", 0.6658, 0.6669, 0.059], ["Ga", 0.8327, 0.9994, 0.0585], ["Ga", 0.6661, 0.1662, 0.0578], ["Ga", 0.8317, 0.4985, 0.0585], ["Ga", 0.0001, 0.8334, 0.059], ["Ga", 0.9997, 0.3327, 0.0578], ["N", 0.0, 0.5, 0.0727], ["N", 0.1667, 0.8333, 0.0727], ["N", 0.0, 0.0, 0.0727], ["N", 0.1667, 0.3333, 0.0727], ["N", 0.3333, 0.6667, 0.0727], ["N", 0.3333, 0.1667, 0.0727], ["N", 0.5, 0.5, 0.0727], ["N", 0.6667, 0.8333, 0.0727], ["N", 0.5, 0.0, 0.0727], ["N", 0.6667, 0.3333, 0.0727], ["N", 0.8333, 0.6667, 0.0727], ["N", 0.8333, 0.1667, 0.0727], ["Ga", 0.0, 0.5, 0.1167], ["Ga", 0.1667, 0.8333, 0.1167], ["Ga", 0.0, 0.0, 0.1167], ["Ga", 0.1667, 0.3333, 0.1167], ["Ga", 0.3333, 0.6667, 0.1167], ["Ga", 0.3333, 0.1667, 0.1167], ["Ga", 0.5, 0.5, 0.1167], ["Ga", 0.6667, 0.8333, 0.1167], ["Ga", 0.5, 0.0, 0.1167], ["Ga", 0.6667, 0.3333, 0.1167], ["Ga", 0.8333, 0.6667, 0.1167], ["Ga", 0.8333, 0.1667, 0.1167], ["N", 0.1667, 0.6667, 0.1311], ["N", 0.3333, 1.0, 0.1311], ["N", 0.1667, 0.1667, 0.1311], ["N", 0.3333, 0.5, 0.1311], ["N", 0.5, 0.8333, 0.1311], ["N", 0.5, 0.3333, 0.1311], ["N", 0.6667, 0.6667, 0.1311], ["N", 0.8333, 1.0, 0.1311], ["N", 0.6667, 0.1667, 0.1311], ["N", 0.8333, 0.5, 0.1311], ["N", 0.0, 0.8333, 0.1311], ["N", 1.0, 0.3333, 0.1311], ["Ga", 0.1667, 0.6667, 0.175], ["Ga", 0.3333, 1.0, 0.175], ["Ga", 0.1667, 0.1667, 0.175], ["Ga", 0.3333, 0.5, 0.175], ["Ga", 0.5, 0.8333, 0.175], ["Ga", 0.5, 0.3333, 0.175], ["Ga", 0.6667, 0.6667, 0.175], ["Ga", 0.8333, 1.0, 0.175], ["Ga", 0.6667, 0.1667, 0.175], ["Ga", 0.8333, 0.5, 0.175], ["Ga", 0.0, 0.8333, 0.175], ["Ga", 1.0, 0.3333, 0.175], ["N", 0.0, 0.5, 0.1894], ["N", 0.1667, 0.8333, 0.1894], ["N", 0.0, 0.0, 0.1894], ["N", 0.1667, 0.3333, 0.1894], ["N", 0.3333, 0.6667, 0.1894], ["N", 0.3333, 0.1667, 0.1894], ["N", 0.5, 0.5, 0.1894], ["N", 0.6667, 0.8333, 0.1894], ["N", 0.5, 0.0, 0.1894], ["N", 0.6667, 0.3333, 0.1894], ["N", 0.8333, 0.6667, 0.1894], ["N", 0.8333, 0.1667, 0.1894], ["Ga", 0.0, 0.5, 0.2334], ["Ga", 0.1667, 0.8333, 0.2334], ["Ga", 0.0, 0.0, 0.2334], ["Ga", 0.1667, 0.3333, 0.2334], ["Ga", 0.3333, 0.6667, 0.2334], ["Ga", 0.3333, 0.1667, 0.2334], ["Ga", 0.5, 0.5, 0.2334], ["Ga", 0.6667, 0.8333, 0.2334], ["Ga", 0.5, 0.0, 0.2334], ["Ga", 0.6667, 0.3333, 0.2334], ["Ga", 0.8333, 0.6667, 0.2334], ["Ga", 0.8333, 0.1667, 0.2334], ["N", 0.1667, 0.6667, 0.2478], ["N", 0.3333, 1.0, 0.2478], ["N", 0.1667, 0.1667, 0.2478], ["N", 0.3333, 0.5, 0.2478], ["N", 0.5, 0.8333, 0.2478], ["N", 0.5, 0.3333, 0.2478], ["N", 0.6667, 0.6667, 0.2478], ["N", 0.8333, 1.0, 0.2478], ["N", 0.6667, 0.1667, 0.2478], ["N", 0.8333, 0.5, 0.2478], ["N", 0.0, 0.8333, 0.2478], ["N", 1.0, 0.3333, 0.2478], ["H", 0.3333, 1.0, 0.2707], ["H", 0.1667, 0.1667, 0.2707], ["H", 0.3333, 0.5, 0.2707], ["H", 0.5, 0.8333, 0.2707], ["H", 0.6667, 0.6667, 0.2707], ["H", 0.6667, 0.1667, 0.2707], ["H", 0.8333, 0.5, 0.2707], ["H", 0.0, 0.8333, 0.2707], ["H", 1.0, 0.3333, 0.2707], ["O", 0.4088, 0.0177, 0.8699], ["Hf", 0.2125, 0.2283, 0.8584], ["Hf", 0.0538, 0.1795, 0.6993], ["O", 0.3364, 0.1993, 0.9582], ["Hf", 0.5923, 0.1368, 0.7782], ["O", 0.1447, 0.3294, 0.9561], ["O", 0.5204, 0.5125, 0.9587], ["O", 0.2156, 0.5449, 0.8958], ["O", 0.03, 0.3978, 0.7932], ["O", 0.3897, 0.2524, 0.8427], ["O", 0.3163, 0.8025, 0.9068], ["O", 0.6468, 0.1464, 0.7321], ["O", 0.4173, 0.6486, 0.7972], ["O", 0.6823, 0.3044, 0.9566], ["O", 0.1597, 0.8125, 0.6698], ["Hf", 0.5444, 0.2213, 0.865], ["O", 0.665, 0.3445, 0.671], ["O", 0.8408, 0.8482, 0.8039], ["Hf", 0.7408, 0.2108, 0.9268], ["O", 0.9589, 0.6826, 0.7822], ["O", 0.2185, 0.6818, 0.7788], ["O", 0.6038, 0.5092, 0.9045], ["O", 0.0973, 0.8387, 0.8998], ["Hf", 0.1098, 0.4788, 0.9331], ["Hf", 0.001, 0.6638, 0.6904], ["O", 0.5305, 0.0185, 0.6724], ["O", 0.0533, 0.336, 0.7232], ["La", 0.8598, 0.3054, 0.8341], ["Hf", 0.3798, 0.5654, 0.8731], ["Hf", 0.9937, 0.1347, 0.9334], ["O", 0.6651, 0.6552, 0.7192], ["O", 0.3246, 0.6966, 0.8492], ["Hf", 0.52, 0.3657, 0.803], ["O", 0.7638, 0.8103, 0.8605], ["O", 0.164, 0.9496, 0.7796], ["La", 0.3056, 0.0019, 0.9241], ["O", 0.0114, 0.0121, 0.9612], ["Hf", 0.85, 0.0028, 0.7723], ["O", 0.8511, 0.9599, 0.9089], ["Hf", 0.1776, 0.5099, 0.6995], ["O", 0.3067, 0.6421, 0.9573], ["Hf", 0.4139, 0.9122, 0.8341], ["O", 0.8258, 0.1321, 0.9588], ["O", 0.7273, 0.2707, 0.8844], ["O", 0.8509, 0.1609, 0.6732], ["Hf", 0.9711, 0.9051, 0.8816], ["O", 0.9991, 0.5341, 0.9611], ["Hf", 0.6819, 0.0395, 0.7002], ["O", 0.5605, 0.8532, 0.7219], ["Hf", 0.1472, 0.7869, 0.7539], ["O", 0.8173, 0.6685, 0.9618], ["O", 0.8082, 0.5269, 0.7271], ["Hf", 0.6226, 0.7447, 0.814], ["O", 0.0074, 0.5701, 0.9062], ["O", 0.0201, 0.8079, 0.7204], ["O", 0.1407, 0.8294, 0.9599], ["O", 0.1176, 0.1131, 0.8984], ["Hf", 0.4628, 0.8151, 0.9337], ["O", 0.3421, 0.3492, 0.7886], ["O", 0.9519, 0.2942, 0.9166], ["O", 0.0575, 0.5326, 0.8431], ["Hf", 0.8529, 0.8456, 0.7028], ["Hf", 0.9814, 0.6915, 0.9354], ["O", 0.3222, 0.3729, 0.8938], ["Hf", 0.509, 0.6786, 0.6974], ["O", 0.0456, 0.1189, 0.7854], ["O", 0.2306, 0.4068, 0.8426], ["O", 0.5183, 0.523, 0.6716], ["O", 0.3091, 0.1613, 0.6689], ["Hf", 0.6309, 0.4588, 0.6993], ["O", 0.6856, 0.8437, 0.674], ["La", 0.391, 0.0954, 0.7047], ["O", 0.4948, 0.3213, 0.724], ["Hf", 0.4308, 0.354, 0.9278], ["O", 0.5304, 0.7103, 0.9041], ["O", 0.3331, 0.8812, 0.7361], ["O", 0.9885, 0.9969, 0.6735], ["O", 0.5868, 0.1384, 0.8269], ["La", 0.8992, 0.3816, 0.7526], ["Hf", 0.7172, 0.9601, 0.8757], ["O", 0.0885, 0.6048, 0.7246], ["O", 0.7867, 0.1475, 0.7826], ["O", 0.4507, 0.9341, 0.7895], ["Hf", 0.6721, 0.6798, 0.9342], ["O", 0.6357, 0.8561, 0.7769], ["Hf", 0.7212, 0.5997, 0.8664], ["O", 0.4636, 0.9682, 0.959], ["O", 0.6643, 0.4213, 0.8432], ["O", 0.6277, 0.8052, 0.9596], ["O", 0.5424, 0.5817, 0.8466], ["O", 0.5813, 0.8778, 0.8407], ["Hf", 0.0313, 0.8471, 0.8155], ["O", 0.4737, 0.2261, 0.9068], ["O", 0.167, 0.346, 0.6717], ["O", 0.4285, 0.1772, 0.7795], ["Hf", 0.4288, 0.7748, 0.7607], ["O", 0.1806, 0.151, 0.7266], ["O", 0.839, 0.6813, 0.6721], ["Hf", 0.2019, 0.5432, 0.8119], ["O", 0.866, 0.1221, 0.8571], ["O", 0.8625, 0.0397, 0.7226], ["Hf", 0.7874, 0.6486, 0.7599], ["O", 0.1964, 0.8293, 0.8351], ["O", 0.8561, 0.8453, 0.7482], ["Hf", 0.2299, 0.1637, 0.7698], ["O", 0.3436, 0.6488, 0.6707], ["O", 0.0841, 0.0171, 0.844], ["O", 0.6251, 0.0069, 0.9106], ["O", 0.6986, 0.3513, 0.7843], ["O", 0.3507, 0.5979, 0.7279], ["O", 0.6342, 0.5747, 0.7898], ["Hf", 0.1491, 0.6889, 0.8734], ["O", 0.0285, 0.5112, 0.6701], ["O", 0.8388, 0.7147, 0.9064], ["O", 0.9299, 0.7189, 0.8518]]}, "definitions": "The barrier for holes is the channel's valence edge less the insulator's, and that for electrons is the insulator's conduction edge less the channel's. By our own rule, the glass's valence edge passes over one filled level for every 20 anions, which in oxides usually puts it 0.2 to 0.7 eV under the highest, and with nitrogen can put it further. Its conduction edge passes over up to as many empty levels that are spread over fewer than ten atoms.", "run_times": ["r²SCAN and HSE06 on the channel's crystal (4 atoms): 11 s on 16 vCPUs (Intel Xeon).", "melt, quench and vibrations of the glass with PET-MAD, 6 runs (106 atoms): 1,339 to 1,938 s each on 4 vCPUs (AMD EPYC).", "r²SCAN relaxation of the glass in the DFT code, 6 runs (106 atoms): 173 to 441 s each on 16 vCPUs (AMD EPYC, Intel Xeon).", "levels of the glass in the DFT code, once with HSE06 and twice with dielectric-dependent PBE0, 6 runs (106 atoms): 516 to 2,639 s each on 16 vCPUs (AMD EPYC, Intel Xeon).", "melt and quench of the insulator on the channel with PET-MAD, 10 runs (283 atoms): 720 to 1,614 s each on 16 vCPUs (AMD EPYC, Intel Xeon).", "r²SCAN relaxation of the stack in the DFT code, 10 runs (373 atoms): 406 to 977 s each on 16 vCPUs (AMD EPYC, Intel Xeon)."]}